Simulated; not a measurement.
{"formula": "CePdSb2", "space_group": "P4/nmm", "property": "surface energy and work function", "of": {"face": "(0 0 1)", "terminations": ["2 Sb, with Ce at 2.52 Å beneath it as cut", "Ce, with Sb at 0.95 Å beneath it as cut"]}, "method": {"name": "r²SCAN on a slab", "program": "dft"}, "notes": ["The cut breaks 20.0 Ce–Sb (3.37 Å) bonds per nm², for the two new faces together.", "The slab's two sides differ, so its energy and stress are their means, and any pair of numbers is in the order of the terminations.", "The slab is bare and stoichiometric. A learned potential (PET-OMat) chose its cut and starting positions, from which r²SCAN relaxed it, with its middle held.", "The values leave out spin–orbit coupling.", "The remaining notes are on the crystal's structure and ground state.", "r²SCAN leaves the 4f electron of trivalent Ce at the Fermi level, which can make an insulator a metal. A partly filled 4f shell has several states in r²SCAN, and a calculation can end in one that is up to 0.1 eV per atom above the lowest.", "r²SCAN can give a metal moments that are too large, or that the real one lacks, and can choose the wrong order."], "caution": "Some of these results are doubtful; see the notes after them.", "values": {"mean_surface_energy_J_per_m2": null, "work_function_eV": null}, "structure": {"origin_choice": 2, "cell": {"a": 4.476, "c": 9.96}, "sites": [["Ce", "2c", 0.25, 0.25, 0.2474], ["Pd", "2a", 0.75, 0.25, 0], ["Sb", "2b", 0.75, 0.25, 0.5], ["Sb", "2c", 0.25, 0.25, 0.8483]], "relaxed_in": "r²SCAN", "starting_structure": "a calculated one from the Materials Project", "slab": {"atoms": 32, "thickness_A": 19.9, "surface_cell": {"a": 4.48, "b": 8.94, "gamma": 90.0}}}, "ground_state": {"method": "r²SCAN", "program": "dft", "energy_above_hull_meV_per_atom": 0, "magnetic_order": "antiferromagnetic"}, "notes_on_the_results": {"notes": ["Those differ slightly, which adds to the error of any difference between the runs, and can by itself fail a check.", "The slab, or the cell that it's set against, may not have kept the crystal's state of spins and orbitals. So its figures are unreliable, and none is given as a value."], "on_the_method": {"known_error": "None applies, since it gives no value."}}, "run_times": {"this_property": ["The learned potential PET-OMat, first guess at the structure, which DFT may not use (16 atoms): 10 s on 4 vCPUs (AMD EPYC).", "The learned potential PET-OMat, screening and relaxations of candidate slabs, 3 runs (at most 96 atoms): from 26 s (1 face) to 2.9 min (12 faces) on 16 vCPUs, summing to 4.1 min.", "r²SCAN relaxation in a fixed cell (48 atoms, 20 k-points, spin-polarised, cell with vacuum, 7 steps): 4.2 min on 16 vCPUs (AMD EPYC).", "r²SCAN single point, 4 runs (spin-polarised): from 78 s (16 atoms, 637 k-points) to 5.0 min (48 atoms, 35 k-points, cell with vacuum) on 16 vCPUs, summing to 11 min.", "r²SCAN relaxation in a fixed cell, 2 runs (32 atoms, 45 k-points, spin-polarised, cell with vacuum): 56 min (5 steps) and 59 min (11 steps) on 16 vCPUs (AMD EPYC).", "r²SCAN relaxation in a fixed cell (32 atoms, 36 k-points, spin-polarised, cell with vacuum, 4 steps): 92 min on 32 vCPUs (AMD EPYC).", "r²SCAN single point, with its SCF unconverged, 2 runs (32 atoms, spin-polarised, cell with vacuum): 64 min (91 k-points) and 77 min (78 k-points) on 16 vCPUs (AMD EPYC).", "r²SCAN single point, 2 runs (32 atoms, spin-polarised, cell with vacuum): 84 min (78 k-points) and 2.2 h (91 k-points) on 32 vCPUs.", "r²SCAN single point (32 atoms, 91 k-points, spin-polarised, cell with vacuum): 90 min on 16 vCPUs (AMD EPYC).", "r²SCAN relaxation in a fixed cell, with its SCF unconverged (32 atoms, 36 k-points, spin-polarised, cell with vacuum): 31 min on 16 vCPUs (AMD EPYC).", "Together these used 271 vCPU-hours.", "These runs were for 4 cuts of its faces together."]}}